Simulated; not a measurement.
{"formula": "Ca6Si6O17(OH)2", "space_group": "P-1", "property": "band gap", "method": {"name": "HSE06, without phonons or spin–orbit coupling, but for the values that name the coupling", "program": "dft"}, "values": {"band_gap_eV": 6.25, "gap_type": "direct", "valence_top_at": "Γ", "conduction_bottom_at": "Γ", "least_direct_gap_eV": 6.25, "band_gap_with_spin_orbit_eV": 6.25}, "structure": {"cell": {"a": 7.036, "b": 7.362, "c": 8.705, "alpha": 102.19, "beta": 90.49, "gamma": 90.06}, "sites": [["Ca", "1a", 0, 0, 0], ["Ca", "1c", 0, 0.5, 0], ["Ca", "2i", 0.1539, 0.343, 0.3583], ["Ca", "2i", 0.1565, 0.8387, 0.3661], ["H", "2i", 0.3606, 0.5497, 0.1878], ["Si", "2i", 0.2678, 0.2174, 0.7111], ["Si", "2i", 0.2691, 0.6377, 0.712], ["Si", "2i", 0.4452, 0.0451, 0.1825], ["O", "1d", 0.5, 0, 0], ["O", "2i", 0.1165, 0.7132, 0.8466], ["O", "2i", 0.117, 0.2094, 0.8467], ["O", "2i", 0.1681, 0.1394, 0.5421], ["O", "2i", 0.1693, 0.6327, 0.5434], ["O", "2i", 0.2209, 0.0495, 0.2036], ["O", "2i", 0.2245, 0.5526, 0.2007], ["O", "2i", 0.3441, 0.43, 0.7212], ["O", "2i", 0.4702, 0.11, 0.7277], ["O", "2i", 0.4717, 0.7531, 0.7294]], "relaxed_in": "r²SCAN", "starting_structure": "a calculated one from the Materials Project"}, "ground_state": {"method": "r²SCAN", "program": "dft", "energy_above_hull_meV_per_atom": 4, "band_gap_eV": 5.12, "magnetic_order": "none"}, "notes_on_the_results": {"notes": ["Spin–orbit coupling doesn't change the gap in r²SCAN on this structure, and so is taken not to change HSE06's."], "on_the_method": {"known_error": "In our tests on 19 crystals other than halides to which it gave over 6 eV, HSE06 missed the measured gap, mostly an edge of absorption, by 0.65 eV on average, and was usually too narrow."}}, "run_times": {"this_property": ["HSE06 single point with band energies (33 atoms, 18 k-points, bands at 7 k-points): 59 s on 16 vCPUs (Intel Xeon).", "r²SCAN+SOC single point with band energies (33 atoms, 24 k-points, with a search for the band edges over many further k-points): 15 s on 16 vCPUs (AMD EPYC).", "Together these used 20 vCPU-minutes.", "Of these, the runs added for a study of the band edges with spin–orbit coupling (methods run: r²SCAN+SOC) used 4.0 vCPU-minutes.", "A calculation may also rest on runs that weren't added for it."]}}